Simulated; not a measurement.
{"formula": "Ba2MnO3F", "space_group": "P4/nmm", "property": "magnetic ground state among collinear orders", "method": {"name": "r²SCAN+U (U = 1.7 eV on Mn)", "program": "dft", "known_error": "On oxides and halides with a U in our tests, it told rightly whether a magnet has a net moment or is an antiferromagnet in 158 of 184, missed measured ordered moments by 0.3 μB on average, and gave an order to 10 of 11 that really have none. Its competing phases and elements may have used any of our builds. Put on one zero, their energies agreed within 0.13 meV per atom in nine of ten, but about one magnetic run in fifty ended in another state."}, "notes": ["The moments are spins alone, and a site's is that within a sphere whose radius is about 0.4 of its atom's shortest bond.", "A label such as O1 counts that element's sites, in the structure's order.", "The polarisation is averaged over about 0.1 eV."], "caution": "Some of these results are doubtful; see the notes after them.", "values": {"magnetic_order": "ferromagnetic", "kind_of_order_is_decided_in_this_method": false, "net_moment_μB_per_formula_unit": 4.0, "magnetisation_T": 0.42, "site_moments_μB": {"Mn": 3.42, "O1": 0.07}, "spin_polarisation_at_fermi_level_percent": 100, "whole_band_gap_of_the_insulating_spin_eV": 3.56, "list_of_orders": [{"order": "spins opposed in none of the Mn–Mn pairs at 3.93 Å, none at 7.14 Å and all at 8.20 Å", "energy_meV_per_magnetic_atom": -0.1}, {"order": "parallel spins", "energy_meV_per_magnetic_atom": 0}, {"order": "spins opposed in none of the Mn–Mn pairs at 3.93 Å, all at 7.14 Å and all at 8.20 Å", "energy_meV_per_magnetic_atom": 6.7}, {"order": "spins opposed in none of the Mn–Mn pairs at 3.93 Å, all at 7.14 Å and none at 8.20 Å", "energy_meV_per_magnetic_atom": 7.3}, {"order": "spins opposed in all of the Mn–Mn pairs at 3.93 Å, half at 7.14 Å and half at 8.20 Å", "energy_meV_per_magnetic_atom": 61}]}, "structure": {"origin_choice": 2, "cell": {"a": 3.929, "c": 14.29}, "sites": [["Ba", "2c", 0.25, 0.25, 0.1013], ["Ba", "2c", 0.25, 0.25, 0.3777], ["Mn", "2c", 0.25, 0.25, 0.77], ["O", "2c", 0.25, 0.25, 0.9109], ["O", "4f", 0.75, 0.25, 0.2507], ["F", "2c", 0.25, 0.25, 0.5705]], "relaxed_in": "r²SCAN+U (U = 1.7 eV on Mn)", "starting_structure": "a calculated one from the Open Quantum Materials Database"}, "ground_state": {"method": "r²SCAN+U", "program": "dft", "energy_above_hull_meV_per_atom": 22}, "notes_on_the_results": {"notes": ["By their coarse meshes of k-points, the list's energies can be several meV off.", "The magnetic order is undecided, since the lowest states are too close to rank with confidence. One of them has opposed spins and no net moment, and the values are for another. The pairs that O bridges at over 140° are Mn–O–Mn at 3.93 Å (163°).", "No state is clearly lower than this one, of those found from seven collinear starts. The list's distances and energies, per Mn, are from rougher runs with fewer k-points, on the structure relaxed from parallel spins. With the full k-points, and relaxed only where that promised a gain, the best other state lies 0.1 meV per Mn lower. That is so slight that parallel spins are shown by convention. The list leaves out further states, from +27 up.", "The Mn ions lie on a symmetry axis and, by a rough count from the net moment, may have their d level partly filled, and no run started from a Jahn–Teller distortion that alternates from ion to ion. So r²SCAN+U could have missed a gap that needs such a distortion, or an order of the orbitals or charges.", "The electrons with a U may settle in several states, and this is the lowest that a search found in this cell.", "It is a half-metal, with its gap in the minority spin.", "The crystal comes out as a metal with its U, which suits insulators: a U favours moments, and an order of charges or orbitals that would open a gap can be missed."]}}